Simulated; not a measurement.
{"material": "amorphous Si₅₃Ba₃₈Y₉ oxide", "family": "silicate glasses and oxynitrides", "design": {"base": "Si", "second": "Y", "second_percent": 9, "third": "Ba", "third_percent": 38, "fourth": null, "fourth_percent": 0, "nitrogen": 0}, "nominal_atomic_percent": {"Ba": 14.76, "O": 61.17, "Si": 20.58, "Y": 3.5}, "method": "One cell of this glass, which learned potentials quenched from the melt and DFT then relaxed. One cell's values scatter about the glass's. Springs kept the hot anions from pairing. So fast a quench leaves more disorder than a real glass has, and the composition may really crystallise or unmix. VASP then calculated the cells in r²SCAN+rVV10 at one k-point, without spin. A cell counts as relaxed if no force is over 0.15 eV/Å. A learned potential proposes how the ions follow a strain or a field, and directions in which it slides are pinned. That can leave one cell's modulus a fifth too high. The moduli are Voigt's averages, an upper bound. Neighbours are counted within 1.32 times the cation's usual distance to its three nearest anions, and their means are over the cations. The mean bond length averages each kind of bond's median. The formation energy is from the elements' crystals and molecules, whose runs had their own cutoff and k-meshes, with no correction. The electrons' responses are plain r²SCAN's. The spectrum is of independent electrons on a finer mesh, with the empty bands raised by HSE06's shift. Tauc's line is fitted where α is 30,000 to 200,000 per cm, and no gap is given where it ends well below the cells' lowest transitions. The index is at 633 nm, from ε∞ in a finite field, with that spectrum's dispersion.", "check_against_measurements": {"summary": "Against measurements on dense films and bulk glasses of oxides and oxynitrides, this method's mean error, and its root-mean-square error in a change, were: density 1% low and 5% (45 cases); Young's modulus 18% low and 21% (29 cases); index 1% high and 3% (34 cases); dielectric constant κ 3% low and 37% (76 cases); Tauc gap 13% low and 23% (31 cases, and 1 with no value). Over amorphous materials of all sorts, they were 1% high and 2% for 50 bond lengths, and 1% high and 13% for 53 coordination numbers. No formation energy or thermal conductivity was compared.", "properties": {"density": {"bar": "met", "least_change_taken_as_resolved": "12%"}, "Young's modulus": {"bar": "missed, with an error in a change of 21% (23% among films), against a bar of 11% and 64% for predicting no change", "least_change_taken_as_resolved": "26%"}, "refractive index": {"bar": "missed, with an error in a change of 4.1% among films, against a bar of 3.5% and 19% for predicting no change", "least_change_taken_as_resolved": "7%"}, "dielectric constant κ": {"bar": "missed, with an error in a change of 37% (45% among films), against a bar of 15% and 90% for predicting no change", "least_change_taken_as_resolved": "57%"}, "Tauc gap": {"bar": "missed, with an error in a change of 23%, against a bar of 9% and 39% for predicting no change", "least_change_taken_as_resolved": "26%"}, "mean bond length": {"bar": "missed, with an error in a change of 2.7% among films, against a bar of 2% and 22% for predicting no change", "least_change_taken_as_resolved": "4%"}, "mean coordination number": {"bar": "missed, with an error in a change of 13% (15% among films), against a bar of 10% and 69% for predicting no change", "least_change_taken_as_resolved": "17%"}}}, "atoms_in_the_cell": {"Ba": 15, "O": 63, "Si": 21, "Y": 4}, "density_g_per_cm3": 4.032, "youngs_modulus_gpa": 55.447, "mean_coordination": 5.475, "mean_bond_length_angstrom": 2.287, "formation_energy_ev_per_atom": -3.228, "bulk_modulus_gpa": 53.095, "shear_modulus_gpa": 20.909, "failures": [], "structure_from_the_learned_potential": {"cubic_cell_side_angstrom": 11.896, "positions_angstrom": {"Ba": [[9.219, 11.389, 7.337], [5.838, 1.996, 8.098], [0.738, 2.39, 6.798], [2.708, 0.595, 10.805], [9.091, 5.696, 1.196], [10.929, 10.721, 11.886], [9.908, 2.876, 10.138], [2.028, 4.372, 1.188], [4.974, 4.074, 3.591], [0.44, 6.766, 5.181], [3.417, 8.03, 4.044], [5.307, 7.029, 0.219], [2.38, 11.669, 3.17], [6.655, 5.772, 8.136], [9.488, 8.111, 9.763]], "O": [[0.79, 8.746, 0.81], [0.707, 0.735, 8.841], [10.951, 7.784, 2.606], [1.174, 0.694, 0.914], [2.945, 6.621, 11.075], [2.403, 8.15, 6.654], [5.023, 8.664, 6.278], [5.946, 11.252, 5.928], [8.874, 11.684, 3.875], [7.305, 2.739, 3.968], [11.216, 0.174, 2.582], [5.723, 10.808, 10.133], [1.339, 10.339, 9.858], [7.285, 6.807, 5.466], [1.387, 0.283, 5.486], [5.046, 0.763, 3.489], [10.705, 10.695, 9.302], [0.045, 2.714, 2.37], [7.798, 1.576, 6.384], [5.535, 6.647, 3.309], [6.162, 2.092, 1.579], [3.812, 9.593, 11.778], [2.426, 4.451, 7.468], [7.644, 5.196, 3.536], [9.731, 3.835, 3.252], [6.231, 8.03, 9.935], [11.79, 6.207, 0.645], [1.184, 9.64, 4.663], [6.269, 9.731, 0.927], [0.682, 4.654, 10.525], [8.138, 10.231, 10.97], [7.681, 9.314, 5.762], [7.732, 0.407, 9.175], [4.136, 9.841, 2.5], [3.509, 2.242, 2.022], [4.119, 6.458, 7.586], [4.56, 0.014, 0.951], [0.132, 4.111, 4.668], [7.891, 3.495, 8.184], [4.11, 8.983, 8.704], [7.282, 0.64, 11.704], [1.521, 6.782, 2.612], [8.0, 3.316, 0.025], [9.836, 7.923, 5.325], [10.092, 5.621, 10.644], [4.982, 4.817, 9.922], [10.12, 2.271, 7.473], [3.207, 5.522, 5.11], [8.546, 7.51, 7.623], [6.584, 9.774, 8.02], [10.644, 1.48, 0.296], [0.327, 10.455, 7.238], [4.776, 4.515, 0.699], [8.84, 3.981, 5.738], [0.216, 7.311, 10.11], [3.148, 3.293, 10.825], [8.933, 9.957, 1.515], [7.956, 7.765, 3.075], [4.968, 4.128, 6.576], [10.942, 11.042, 5.047], [8.057, 7.833, 0.164], [5.64, 2.462, 10.942], [10.684, 1.789, 4.531]], "Si": [[7.816, 9.379, 0.518], [10.397, 0.278, 3.994], [11.154, 3.184, 3.755], [4.681, 3.806, 11.156], [7.22, 11.51, 10.449], [0.328, 11.058, 8.798], [3.811, 8.09, 7.323], [11.71, 1.35, 1.45], [5.64, 9.348, 9.305], [4.799, 1.297, 1.99], [6.892, 2.196, 0.126], [6.228, 9.782, 6.438], [11.666, 5.952, 10.865], [8.37, 3.885, 4.187], [3.653, 5.08, 6.583], [8.707, 2.831, 6.947], [8.432, 7.829, 6.083], [0.367, 7.457, 1.704], [4.698, 10.239, 1.069], [0.64, 10.766, 5.655], [7.032, 6.716, 3.835]], "Y": [[2.041, 8.538, 10.9], [9.516, 9.162, 3.475], [2.679, 5.141, 9.574], [6.964, 0.673, 4.485]]}}, "structure_relaxed_by_dft": {"cubic_cell_side_angstrom": 11.824, "positions_angstrom": {"Ba": [[9.156, 11.261, 7.272], [5.753, 1.913, 7.964], [0.784, 2.412, 6.758], [2.802, 0.58, 10.747], [9.006, 5.584, 1.133], [10.925, 10.678, 11.78], [9.897, 2.818, 10.056], [2.031, 4.339, 1.164], [4.95, 4.015, 3.565], [0.367, 6.788, 5.173], [3.384, 7.926, 4.004], [5.269, 6.927, 0.272], [2.405, 11.574, 3.133], [6.649, 5.725, 8.128], [9.519, 8.064, 9.647]], "O": [[0.78, 8.659, 0.756], [0.857, 0.778, 8.79], [10.923, 7.698, 2.622], [1.2, 0.68, 0.897], [2.908, 6.507, 11.101], [2.185, 7.976, 6.791], [4.718, 8.809, 6.253], [5.714, 11.397, 6.037], [8.868, 11.568, 3.876], [7.288, 2.69, 3.944], [11.201, 0.156, 2.596], [5.622, 10.767, 10.133], [1.315, 10.297, 9.874], [7.119, 6.88, 5.403], [1.499, 0.285, 5.469], [5.023, 0.741, 3.48], [10.664, 10.77, 9.237], [0.089, 2.701, 2.379], [7.795, 1.533, 6.33], [5.485, 6.589, 3.182], [6.174, 2.045, 1.567], [3.817, 9.472, 11.718], [2.474, 4.411, 7.428], [7.594, 5.178, 3.559], [9.689, 3.832, 3.239], [6.1, 7.971, 9.922], [11.689, 6.144, 0.607], [1.229, 9.557, 4.667], [6.279, 9.619, 0.906], [0.664, 4.533, 10.46], [8.078, 10.122, 10.81], [7.377, 9.416, 5.699], [7.635, 0.38, 9.061], [4.176, 9.74, 2.512], [3.5, 2.188, 1.971], [4.142, 6.459, 7.496], [4.588, 11.791, 0.945], [0.154, 4.123, 4.668], [7.851, 3.43, 8.161], [3.936, 8.905, 8.753], [7.312, 0.608, 11.622], [1.546, 6.7, 2.555], [7.974, 3.301, 11.812], [9.628, 8.096, 5.321], [10.023, 5.568, 10.496], [4.964, 4.781, 9.858], [10.102, 2.23, 7.427], [3.205, 5.495, 5.06], [8.331, 7.668, 7.581], [6.353, 9.74, 8.006], [10.579, 1.479, 0.334], [0.42, 10.403, 7.235], [4.795, 4.421, 0.705], [8.797, 3.965, 5.733], [0.292, 7.176, 9.967], [3.142, 3.248, 10.742], [8.928, 9.893, 1.413], [7.906, 7.732, 3.001], [4.999, 4.122, 6.507], [10.954, 11.016, 5.082], [8.077, 7.737, 0.084], [5.62, 2.39, 10.856], [10.642, 1.797, 4.521]], "Si": [[7.807, 9.278, 0.438], [10.382, 0.276, 4.007], [11.114, 3.19, 3.747], [4.678, 3.745, 11.073], [7.16, 11.424, 10.356], [0.387, 11.053, 8.765], [3.65, 8.055, 7.331], [11.675, 1.337, 1.46], [5.486, 9.291, 9.326], [4.804, 1.262, 1.969], [6.888, 2.156, 0.106], [5.961, 9.882, 6.448], [11.599, 5.858, 10.76], [8.329, 3.861, 4.18], [3.677, 5.069, 6.531], [8.678, 2.79, 6.923], [8.197, 7.969, 6.033], [0.377, 7.374, 1.666], [4.718, 10.127, 1.068], [0.718, 10.711, 5.655], [6.963, 6.701, 3.767]], "Y": [[2.069, 8.451, 10.785], [9.488, 9.128, 3.369], [2.652, 5.091, 9.528], [6.933, 0.631, 4.476]]}}, "run_times": ["melt and quench on the learned potential PET-MAD-S 1.6 (with VASP's single points, to correct its pressure), 6 runs (98 to 103 atoms): 4,387 to 6,146 s each on 4 vCPUs (AMD EPYC, Intel Xeon).", "r²SCAN+rVV10 relaxation in VASP, 6 runs (98 to 103 atoms): 781 to 2,326 s each on 16 vCPUs (AMD EPYC, Intel Xeon).", "r²SCAN response to a field in VASP, 4 runs (98 to 103 atoms): 1,002 to 2,600 s each on 16 vCPUs (AMD EPYC, Intel Xeon).", "r²SCAN+rVV10 force constants in VASP, 4 runs (98 to 103 atoms): 549 to 918 s each on 16 vCPUs (AMD EPYC).", "r²SCAN+rVV10 elastic constants in VASP, 5 runs (98 to 103 atoms): 1,141 to 1,576 s each on 16 vCPUs (AMD EPYC).", "HSE06 levels in VASP, 4 runs (98 to 103 atoms): 192 to 319 s each on 16 vCPUs (AMD EPYC, Intel Xeon).", "r²SCAN optical spectrum in VASP, 4 runs (98 to 103 atoms): 652 to 1,173 s each on 16 vCPUs (AMD EPYC).", "r²SCAN+rVV10 elastic constants in VASP, with no result: 1,706 s on 16 vCPUs (AMD EPYC)."]}